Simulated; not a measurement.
{"formula": "Sb2Te", "space_group": "P-3m1", "property": "shifts of the vibrations at Γ with pressure", "method": {"name": "harmonic modes at Γ, from force constants by displacements in r²SCAN+rVV10, in cells with 2% less and more volume, with the shape and atoms relaxed", "program": "The DFT code, with our own scripts for the modes and their slopes", "known_error": "In our only test on a metal, Sb, the slope was nearly twice the measured one, while in 14 insulators without moments, half of 62 measured slopes, all under 10 cm⁻¹ per GPa, were met within 0.4."}, "notes": ["A Grüneisen parameter is −d ln ν/d ln V, and a slope is that times the frequency over the bulk modulus, both at zero pressure and 0 K.", "Under 50 cm⁻¹ neither a Grüneisen parameter nor a slope counts as a value, since a small error in the forces can change them much.", "In our tests, two codes' Grüneisen parameters differed by up to 0.15 for lines above 170 cm⁻¹, and mostly by up to 0.4 for those from 90 to 150, and none under 90 was compared. For a line near 90 cm⁻¹ that pressure softens fast, they were −5.9 and −4.4.", "The k-points can move a metal's low modes far: in our tests a denser mesh raised one by half in one metal, and made a large imaginary one real in another.", "The values leave out spin–orbit coupling."], "caution": "Some of these results are doubtful; see the notes after them.", "values": {"highest_mode_slope_cm-1_per_GPa": -0.2, "highest_mode_gruneisen_parameter": -0.04, "least_gruneisen_parameter_of_modes_from_50_cm-1": -0.2, "modes": [{"frequency_cm-1": 24, "symmetry": "Eu", "allowed_in": "infrared", "gruneisen_parameter": null, "slope_cm-1_per_GPa": null, "kinetic_energy_and_motion": "Sb 85%"}, {"frequency_cm-1": 32, "symmetry": "A2u", "allowed_in": "infrared", "gruneisen_parameter": null, "slope_cm-1_per_GPa": null, "kinetic_energy_and_motion": "Sb 73%, Te 27%"}, {"frequency_cm-1": 42, "symmetry": "Eg", "allowed_in": "Raman", "gruneisen_parameter": null, "slope_cm-1_per_GPa": null, "kinetic_energy_and_motion": "Sb 80%, Te 20%"}, {"frequency_cm-1": 49, "symmetry": "Eg", "allowed_in": "Raman", "gruneisen_parameter": null, "slope_cm-1_per_GPa": null, "kinetic_energy_and_motion": "Sb 76%, Te 24%"}, {"frequency_cm-1": 52, "symmetry": "A1g", "allowed_in": "Raman", "gruneisen_parameter": 4.1, "slope_cm-1_per_GPa": 6.8, "kinetic_energy_and_motion": "Sb 90%; stretches Sb–Sb"}, {"frequency_cm-1": 67, "symmetry": "A1g", "allowed_in": "Raman", "gruneisen_parameter": 2.8, "slope_cm-1_per_GPa": 5.9, "kinetic_energy_and_motion": "Te 55%, Sb 45%; stretches Sb–Te"}, {"frequency_cm-1": 88, "symmetry": "Eu", "allowed_in": "infrared", "gruneisen_parameter": 2.6, "slope_cm-1_per_GPa": 7.2, "kinetic_energy_and_motion": "Te 55%, Sb 45%; stretches Sb–Te"}, {"frequency_cm-1": 100, "symmetry": "Eu", "allowed_in": "infrared", "gruneisen_parameter": 0.5, "slope_cm-1_per_GPa": 1.6, "kinetic_energy_and_motion": "Te 95%"}, {"frequency_cm-1": 100, "symmetry": "Eg", "allowed_in": "Raman", "gruneisen_parameter": 0.2, "slope_cm-1_per_GPa": 0.7, "kinetic_energy_and_motion": "Te 54%, Sb 46%; stretches Sb–Te"}, {"frequency_cm-1": 113, "symmetry": "A2u", "allowed_in": "infrared", "gruneisen_parameter": 0.6, "slope_cm-1_per_GPa": 2.3, "kinetic_energy_and_motion": "Te 99%; stretches Sb–Te"}, {"frequency_cm-1": 140, "symmetry": "Eg", "allowed_in": "Raman", "gruneisen_parameter": -0.2, "slope_cm-1_per_GPa": -0.7, "kinetic_energy_and_motion": "Sb 99%; stretches Sb–Sb"}, {"frequency_cm-1": 149, "symmetry": "A2u", "allowed_in": "infrared", "gruneisen_parameter": 0.1, "slope_cm-1_per_GPa": 0.4, "kinetic_energy_and_motion": "Sb 61%, Te 39%; stretches Sb–Te"}, {"frequency_cm-1": 153, "symmetry": "Eu", "allowed_in": "infrared", "gruneisen_parameter": 0.2, "slope_cm-1_per_GPa": 0.8, "kinetic_energy_and_motion": "Sb 100%; stretches Sb–Sb"}, {"frequency_cm-1": 164, "symmetry": "A1g", "allowed_in": "Raman", "gruneisen_parameter": -0.2, "slope_cm-1_per_GPa": -0.9, "kinetic_energy_and_motion": "Sb 71%, Te 29%; stretches Sb–Te"}, {"frequency_cm-1": 172, "symmetry": "A1g", "allowed_in": "Raman", "gruneisen_parameter": -0.12, "slope_cm-1_per_GPa": -0.7, "kinetic_energy_and_motion": "Sb 94%; stretches Sb–Sb"}, {"frequency_cm-1": 176, "symmetry": "A2u", "allowed_in": "infrared", "gruneisen_parameter": -0.04, "slope_cm-1_per_GPa": -0.2, "kinetic_energy_and_motion": "Sb 99%; stretches Sb–Sb"}], "bulk_modulus_GPa": 31, "percent_change_of_axes_for_1_percent_of_volume": {"a": 0.12, "c": 0.76}}, "structure": {"cell": {"a": 4.31, "c": 17.787}, "sites": [["Sb", "2c", 0, 0, 0.3489], ["Sb", "2d", "1/3", "2/3", 0.11], ["Sb", "2d", "1/3", "2/3", 0.4343], ["Te", "1a", 0, 0, 0], ["Te", "2d", "1/3", "2/3", 0.7948]], "relaxed_in": "r²SCAN+rVV10", "starting_structure": "a calculated one from the Materials Project"}, "ground_state": {"method": "r²SCAN+rVV10", "program": "dft", "energy_above_hull_meV_per_atom": 6, "magnetic_order": "none"}, "notes_on_the_results": {"notes": ["If it's really a metal, free electrons largely hide the infrared lines.", "A separate calculation of its harmonic spectrum, by frozen waves, found no imaginary mode at its own wavevectors.", "The remaining notes are on the crystal's structure and ground state.", "The ground state's bands, in r²SCAN+rVV10, touch or overlap only slightly, and that functional can close a real gap."]}, "run_times": {"this_property": ["r²SCAN+rVV10 relaxation in a fixed cell, 7 runs (9 atoms, 225 k-points): from 6 s (1 step) to 12 s (5 steps) on 16 vCPUs, summing to 65 s.", "r²SCAN+rVV10 finite-difference Γ-point phonons with their ground state, 3 runs (9 atoms, 441 k-points): 4.4 to 5.8 min each on 16 vCPUs (AMD EPYC), summing to 15 min.", "Together these used 4.4 vCPU-hours."]}}